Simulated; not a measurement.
{"formula": "CdS", "space_group": "P6_3mc", "property": "Pockels effect", "method": {"name": "r²SCAN perturbation theory for χ⁽²⁾, the Raman tensors and the Born charges, and r²SCAN+rVV10 finite displacements for the vibrations at Γ, in a clamped cell at 0 K and at low optical frequency", "program": "The DFT code, with our own scripts for combining those by Veithen, Gonze and Ghosez's formula", "known_error": "In our tests on ten bulk crystals with gaps over 1.5 eV in r²SCAN, a main entry was typically 16% from the measured one and 0.6 to 1.3 times it, but three or four times off against films of AlN and GaN, and other entries were rougher."}, "notes": ["r is in Voigt's notation, with x along a and z along c. Symmetry gives the entries that aren't listed, and all change sign in the inverted crystal.", "Each largest value is over all polarisations of the light and directions of the field. The field's sense, which isn't given, is the one that makes r positive, and its parts' signs follow that.", "A field E changes the refractive index n by −n³rE/2.", "The remaining notes are on the crystal's structure and ground state.", "The gap in r²SCAN+rVV10 is typically 20 to 30% too narrow, by our tests."], "caution": "Some of these results are doubtful; see the notes after them.", "values": {"largest_r_pm_per_V": 3.05, "largest_n3r_pm_per_V": 38.8, "largest_n3r_over_the_permittivity_along_the_field_pm_per_V": 4.27, "of_the_largest_r": {"light_polarised": "along c", "field": "along c", "electrons_part_pm_per_V": 1.74, "ions_part_pm_per_V": 1.32, "clamped_permittivity_along_the_field": 9.09, "vibrations_that_give_most": [{"frequency_cm-1": 229, "part_pm_per_V": 1.32, "kinetic_energy": "78% on S and 22% on Cd"}]}, "r_pm_per_V": {"r33": -3.05, "r13": 1.62, "r51": 1.52}, "electrons_parts_pm_per_V": {"r33": -1.74, "r13": 0.93, "r51": 0.91}, "ions_parts_pm_per_V": {"r33": -1.32, "r13": 0.69, "r51": 0.6}, "refractive_indices_for_light_polarised": {"across c": 2.317, "along c": 2.333}}, "measured": ["Measured: refractive index 2.506 (hexagonal, at 589 nm, in the basal plane, 298 K).", "Measured: refractive index 2.48 (single crystal, along c).", "Measured: refractive index 2.506 (greenockite, at 589 nm, in the basal plane, 293 K).", "Measured: refractive index 2.477 (single crystal, at 633 nm, along c, uniaxial crystal).", "Measured: refractive index 2.334 (single crystal, at 1000 nm, in the basal plane, uniaxial crystal).", "Measured: refractive index 2.529 (hexagonal, at 589 nm, along c, 298 K)."], "structure": {"cell": {"a": 4.146, "c": 6.731}, "sites": [["Cd", "2b", "1/3", "2/3", 0], ["S", "2b", "1/3", "2/3", 0.3773]], "relaxed_in": "r²SCAN+rVV10", "starting_structure": "a measured one from the Crystallography Open Database"}, "ground_state": {"method": "r²SCAN+rVV10", "program": "dft", "energy_above_hull_meV_per_atom": 0, "magnetic_order": "none"}, "notes_on_the_results": {"notes": ["The electrons' response keeps r²SCAN's own gap, which is about 1.7 eV on its k-mesh, though a mesh can miss the band edges. The cell is clamped, as above its acoustic resonances, so the part that a piezoelectric strain adds is left out.", "The product n³r is largest for about the same light and field as r.", "The ratio of n³r to the clamped permittivity along the field is largest for about the same light and field as r.", "The k-points, the basis and the real-space grids leave an error of up to about 25% of the largest entry of χ⁽²⁾ or of the Raman tensors. That is the program's own bound, whose part from the k-points was 2 to 25 times the true error in our tests."]}, "run_times": {"this_property": ["r²SCAN DFPT Raman tensors and χ⁽²⁾ with their ground state, 2 runs (4 atoms): 1.9 min (144 k-points, 600-point k-mesh for the field's response in a reduced basis) and 3.3 min (320 k-points, 384-point k-mesh for the field's response in a reduced basis) on 16 vCPUs.", "r²SCAN+rVV10 finite-difference Γ-point phonons with their ground state (4 atoms, 196 k-points): 87 s on 4 vCPUs (Intel Xeon).", "r²SCAN DFPT permittivity and Born charges with their ground state (4 atoms, 196 k-points, 600-point k-mesh for the field's response in a reduced basis): 86 s on 4 vCPUs (Intel Xeon).", "Together these used 94 vCPU-minutes."]}}